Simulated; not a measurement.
{"formula": "Rb2PtTe2", "space_group": "Immm", "property": "Seebeck coefficient against doping and temperature", "of": {"carriers": "holes"}, "method": {"name": "Boltzmann equation at a constant relaxation time, on HSE06's bands with spin–orbit coupling, as our own script fitted them to its levels and r²SCAN's", "program": "The DFT code and BoltzTraP2 26.3.1", "known_error": "In our only tests with gaps over 1 eV in r²SCAN, on three oxides and TiCoSb, whose gaps reach 2.2 eV, it fell short of all 14 measured coefficients, typically by a third."}, "notes": ["BoltzTraP2 interpolated the bands from 524 k-points that symmetry leaves distinct, and misses further points near the edges by about 1 meV.", "Each mass is that of one parabolic band with as many holes and the same conductivity or Seebeck coefficient.", "While one sign of carrier conducts, the coefficient depends on how the relaxation time changes with energy, and not on its length. The second set of values has scattering in proportion to the density of states, which in doped crystals missed measurements by more, nearly always falling short, and sometimes had the wrong sign.", "Doping only moves the Fermi level in the static crystal's bands, which is crude at 10²¹ per cm³. Phonon drag and polarons are left out, and whether the crystal can be so doped or so heated isn't calculated.", "The remaining notes are on the crystal's structure and ground state.", "Without spin–orbit coupling, a narrow gap in r²SCAN+rVV10 of a compound of Sb, Te, Hg or Tl can be too wide as well as too narrow."], "caution": "Some of these results are doubtful; see the notes after them.", "structure": {"cell": {"a": 3.998, "b": 8.076, "c": 10.631}, "sites": [["Rb", "4i", 0, 0, 0.2976], ["Pt", "2b", 0, 0.5, 0.5], ["Te", "4g", 0, 0.216, 0]], "relaxed_in": "r²SCAN+rVV10", "starting_structure": "a calculated one from the Materials Project"}, "values": {"net_doping_per_cm3": [1e+18, 1e+19, 1e+20, 1e+21], "seebeck_coefficient_microvolt_per_K": {"300 K": [542, 345, 164, 76], "600 K": [663, 466, 276, 133], "900 K": [736, 539, 344, 171]}, "seebeck_coefficient_with_scattering_by_density_of_states_microvolt_per_K": {"300 K": [481, 284, 104, 3], "600 K": [575, 377, 186, 46], "900 K": [641, 444, 250, 90]}, "seebeck_coefficient_by_axis_microvolt_per_K": {"a": {"300 K": [559, 364, 192, 132], "600 K": [740, 543, 354, 187], "900 K": [803, 606, 410, 217]}, "b": {"300 K": [538, 342, 159, 40], "600 K": [634, 436, 244, 86], "900 K": [692, 495, 299, 122]}, "c": {"300 K": [513, 315, 123, 93], "600 K": [618, 421, 233, 134], "900 K": [713, 516, 324, 176]}}, "conductivity_over_relaxation_time_1e18_per_ohm_m_s": {"300 K": [0.04, 0.4, 3.7, 26], "600 K": [0.032, 0.31, 3.0, 24], "900 K": [0.026, 0.26, 2.5, 22]}, "conductivity_over_relaxation_time_by_axis_1e18_per_ohm_m_s": {"a": {"300 K": [0.022, 0.22, 2.2, 31], "600 K": [0.026, 0.26, 2.7, 33], "900 K": [0.03, 0.3, 3.1, 33]}, "b": {"300 K": [0.096, 0.95, 8.8, 47], "600 K": [0.067, 0.67, 6.3, 39], "900 K": [0.046, 0.45, 4.4, 31]}, "c": {"300 K": [0.0026, 0.025, 0.21, 0.68], "600 K": [0.0014, 0.014, 0.13, 0.75], "900 K": [0.00099, 0.0099, 0.094, 0.73]}}, "undoped_seebeck_coefficient_microvolt_per_K": {"900 K": -369}, "undoped_seebeck_coefficient_with_scattering_by_density_of_states_microvolt_per_K": {"900 K": -520}, "undoped_seebeck_coefficient_by_axis_microvolt_per_K": {"a": {"900 K": -532}, "b": {"900 K": -185}, "c": {"900 K": -121}}, "undoped_conductivity_over_relaxation_time_1e18_per_ohm_m_s": {"900 K": 0.0011}, "undoped_conductivity_over_relaxation_time_by_axis_1e18_per_ohm_m_s": {"a": {"900 K": 0.0018}, "b": {"900 K": 0.0016}, "c": {"900 K": 3.3e-05}}, "undoped_carriers_of_each_sign_per_cm3": {"900 K": 1.4e+16}, "fermi_level_below_the_valence_band_top_eV": {"300 K": [-0.1, -0.04, 0.04, 0.17], "600 K": [-0.27, -0.15, -0.02, 0.15], "900 K": [-0.46, -0.29, -0.1, 0.11]}, "conductivity_mass_in_electron_masses": {"300 K": [0.7, 0.71, 0.75, 1.1], "600 K": [0.89, 0.9, 0.93, 1.2], "900 K": [1.1, 1.1, 1.1, 1.3]}, "seebeck_mass_in_electron_masses": {"300 K": [1.5, 1.5, 1.5, 2.6], "600 K": [1.9, 1.9, 2.0, 2.6], "900 K": [2.2, 2.2, 2.2, 2.5]}, "highest_power_factor_over_relaxation_time_1e10_W_per_m_K2_s": {"300 K": 15, "600 K": 42, "900 K": 63}, "doping_at_that_power_factor_per_cm3": {"300 K": 1e+21, "600 K": 1e+21, "900 K": 1e+21}, "seebeck_coefficient_at_that_power_factor_microvolt_per_K": {"300 K": 76, "600 K": 133, "900 K": 171}, "with_a_coefficient_of_at_least_100_microvolt_per_K": {"highest_power_factor_over_relaxation_time_1e10_W_per_m_K2_s": {"300 K": 11}, "doping_at_that_power_factor_per_cm3": {"300 K": 3e+20}, "seebeck_coefficient_at_that_power_factor_microvolt_per_K": {"300 K": 100}}, "gap_of_these_bands_eV": 1.57}, "ground_state": {"method": "r²SCAN+rVV10", "program": "dft", "energy_above_hull_meV_per_atom": 0, "magnetic_order": "none"}, "notes_on_the_results": {"notes": ["The bands are r²SCAN's, corrected by a fit to HSE06's own levels at 60 k-points. Near the edges the fit misses a point that is left out of it by about 9 meV, on average.", "The bands have a gap of 1.57 eV, against a gap of 1.14 eV in r²SCAN with spin–orbit coupling.", "Within 0.3 eV of their top, the valence bands have maxima at Γ (one valley), at a point near k = (0.47, 0, 0.01) (2 valleys, 0.16 eV lower) and at Γ (one valley, 0.23 eV lower). Here k is in the reciprocal axes of the conventional cell. Valleys with a barrier of under 15 meV between them count as one.", "The undoped values hang on the gap, and the coefficient above all on the assumption that electrons and holes have the same relaxation time. At 900 K they hold only for a perfect crystal, since a real one's defects can outnumber so few carriers. At 300 and 600 K the gap is too wide for the sums to give them.", "The values without an axis are for grains of all orientations side by side. It can conduct under 5% as well along c as it does at best, so the coefficient there is of little use.", "The highest power factor is sought among the dopings of 10¹⁷ to 10²¹ per cm³ that give the coefficient the carriers' own sign, and leave the Fermi level within 0.5 eV of the gap. At 300, 600 and 900 K it is still rising at one of those limits. At 300 K its coefficient is under 100 μV/K in size, so the carriers' own conduction of heat would leave a poor thermoelectric."]}, "run_times": {"this_property": ["r²SCAN single point, 2 runs (5 atoms): 5 s (288 k-points) and 9 s (72 k-points) on 4 vCPUs.", "r²SCAN single point with band energies, 3 runs (5 atoms, 72 k-points): from 6 s (bands at 77 k-points) to 13 s (bands at 45 k-points) on 4 vCPUs, summing to 25 s.", "r²SCAN+SOC single point with band energies, 6 runs (5 atoms, 72 k-points): from 12 s (bands at 54 k-points) to 32 s (bands at 129 k-points) on 16 vCPUs (Intel Xeon), summing to 1.9 min.", "r²SCAN+SOC single point with band energies, 2 runs (5 atoms, 72 k-points): 13 s (bands at 4 k-points) and 21 s (bands at 12 k-points) on 4 vCPUs (Intel Xeon).", "Gaussian-process model of a hybrid's correction to the bands, 4 runs: 1 to 2 s each on 4 vCPUs (AMD EPYC), summing to 5 s.", "HSE06+SOC single point with band energies, 3 runs (5 atoms, 45 k-points, light settings): from 73 s (bands at 18 k-points) to 1.7 min (bands at 15 k-points) on 16 vCPUs (Intel Xeon), summing to 4.4 min.", "BoltzTraP2, band interpolation and Boltzmann transport (5 atoms, 4 bands, 524 irreducible k-points): 6 s on 4 vCPUs (AMD EPYC).", "BoltzTraP2, band interpolation and search for valleys (5 atoms, 4 bands, 524 irreducible k-points): 5 s on 4 vCPUs (AMD EPYC).", "Together these used 1.8 vCPU-hours."]}}